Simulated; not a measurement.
{"formula": "C12H9AuCl3N3", "space_group": "P-1", "property": "orbital make-up of the electronic states", "method": {"name": "r²SCAN+rVV10, with Löwdin's projections of the states", "program": "our DFT code", "known_error": "In our tests on 61 crystals, our DFT code and VASP agreed within 0.05 eV on a centre and 1 point on a share nine times in ten, but another choice of orbitals often changes a share by 10 to 60% of itself, and typically moves a centre by 0.1 eV, or by 0.3 for an early metal's d and 0.7 for a metal's p."}, "notes": ["Our DFT code projects the states on free atoms' orbitals, made orthogonal by Löwdin's method, and our own script averages over energy, so counts and shares are approximate.", "A shell's centre is the mean energy of the middle 80% of its filled states, over all its element's atoms, and its marks are the means around their 10% and 90% points. Its count includes its share of the bonds, so a formally empty shell has one too.", "Energies are from the valence-band top, and states are counted down to −12 eV. A shell may have gaps between its marks, so its centre is a mean and needn't be a level. Weight in a distant band can pull a mark far out, and the centre too.", "The shares of the highest filled and the lowest empty state are means over any states that are degenerate with them. Those within 0.3 eV can differ, since a flatter band nearby can outweigh that state.", "The rest of the states lies in shells that aren't named, such as most elements' outer s, or in no orbital, as between the atoms. Most metals' empty p shells aren't projected on, so their neighbours' counts and shares take in part of that weight.", "These states are calculated without spin–orbit coupling, which would split Au 5d."], "caution": "Some of these results are doubtful; see the notes after them.", "structure": {"cell": {"a": 7.762, "b": 9.791, "c": 9.793, "alpha": 112.44, "beta": 96.3, "gamma": 99.56}, "sites": [["Au", "2i", 0.1956, 0.1913, 0.1516], ["C", "2i", 0.0865, 0.7595, 0.3852], ["C", "2i", 0.1191, 0.7086, 0.4975], ["C", "2i", 0.1228, 0.6813, 0.2436], ["C", "2i", 0.1857, 0.5788, 0.4635], ["C", "2i", 0.1887, 0.5531, 0.2233], ["C", "2i", 0.2428, 0.3198, 0.0377], ["C", "2i", 0.2729, 0.5213, 0.9765], ["C", "2i", 0.3148, 0.4052, 0.8621], ["C", "2i", 0.3275, 0.1436, 0.8135], ["C", "2i", 0.3732, 0.3886, 0.7264], ["C", "2i", 0.3831, 0.1298, 0.6835], ["C", "2i", 0.4066, 0.2532, 0.6388], ["N", "2i", 0.2205, 0.5019, 0.3285], ["N", "2i", 0.2304, 0.4661, 0.0817], ["N", "2i", 0.2938, 0.2808, 0.903], ["H", "2i", 0.0322, 0.8591, 0.407], ["H", "2i", 0.0923, 0.7674, 0.6087], ["H", "2i", 0.1004, 0.7203, 0.1547], ["H", "2i", 0.2122, 0.5343, 0.5474], ["H", "2i", 0.2739, 0.6361, 0.991], ["H", "2i", 0.3076, 0.0553, 0.8547], ["H", "2i", 0.3958, 0.4863, 0.6987], ["H", "2i", 0.4109, 0.0225, 0.6148], ["H", "2i", 0.4515, 0.2384, 0.5342], ["Cl", "2i", 0.104, 0.8111, 0.8959], ["Cl", "2i", 0.1419, 0.0496, 0.2929], ["Cl", "2i", 0.5046, 0.8053, 0.8101]], "relaxed_in": "r²SCAN+rVV10", "starting_structure": "a measured one from the Crystallography Open Database"}, "values": {"filled_shells": {"Au 5d": {"electrons_per_atom": 9.0, "centre_eV": -4.42, "lower_mark_eV": -6.5, "upper_mark_eV": -1.8}, "C 2p": {"electrons_per_atom": 2.7, "centre_eV": -5.32, "lower_mark_eV": -9.8, "upper_mark_eV": -1.3}, "N 2p": {"electrons_per_atom": 3.2, "centre_eV": -5.96, "lower_mark_eV": -10.9, "upper_mark_eV": -1.5}, "H 1s": {"electrons_per_atom": 0.7, "centre_eV": -6.3, "lower_mark_eV": -10.2, "upper_mark_eV": -4.0}, "Cl 3p": {"electrons_per_atom": 5.5, "centre_eV": -2.13, "lower_mark_eV": -4.8, "upper_mark_eV": -1.1}}, "shares_within_0.3_eV_of_the_valence_band_top_percent": {"C 2p": 91, "Cl 3p": 4, "Au 5d": 2, "N 2p": 2, "the rest": 1}, "shares_within_0.3_eV_of_the_conduction_band_bottom_percent": {"Cl 3p": 44, "Au 5d": 30, "C 2p": 10, "N 2p": 1, "the rest": 14}, "shares_of_the_highest_filled_state_percent": {"C 2p": 90, "Cl 3p": 6, "Au 5d": 2, "N 2p": 1, "the rest": 1}, "shares_of_the_lowest_empty_state_percent": {"Cl 3p": 43, "Au 5d": 30, "C 2p": 10, "N 2p": 1, "H 1s": 1, "the rest": 15}}, "ground_state": {"method": "r²SCAN+rVV10", "program": "our DFT code", "energy_above_hull_meV_per_atom": 302, "magnetic_order": "none"}, "notes_on_the_results": {"notes": ["What a shell has below the lowest energy that is counted, as in the 2s bands of N, O and F, is left out, so its count can be short. That limit may run through a band here, so the marks and centres of N 2p and H 1s may depend on it.", "The remaining notes are on the crystal's structure and ground state.", "Its volume ends 5% smaller than in the measured structure from which it began. The calculation leaves out thermal and zero-point expansion.", "In our tests on crystals of molecules, so narrow a gap in r²SCAN+rVV10 was typically 25 to 40% narrower than HSE06's."]}, "run_times": {"this_property": ["Our DFT code, r²SCAN+rVV10 single point with density of states (56 atoms, 36 k-points, 392-point k-mesh for the density of states): 3.2 min on 16 vCPUs (AMD EPYC)."]}}